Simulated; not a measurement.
{"formula": "C10H12N2O3S", "space_group": "P-1", "property": "Bader charges", "method": {"name": "r²SCAN+rVV10, with Bader's analysis of the density", "program": "our DFT code", "known_error": "In our tests on over 100 crystals, our DFT code's and VASP's mean charges of an element differed by 0.01 e in the median, and by about 0.3 e at most, in perchlorates, where our DFT code's match a calculation with all the electrons."}, "notes": ["Sites are numbered by element in the order of the structure's list, and are given only where an element's atoms differ by 0.05 e or more.", "A Bader charge is not an oxidation state: in a salt it's usually smaller, and in an alloy it also counts how the atoms share the space.", "Our own script averages the atoms' charges, and gives any maximum of the density on a bond between two like atoms of a non-metal or metalloid to those atoms.", "The remaining notes are on the crystal's structure and ground state.", "In a crystal of molecules, the gap in r²SCAN+rVV10 was typically 35 to 45% narrower than by G₀W₀ in our tests."], "structure": {"cell": {"a": 7.26, "b": 8.098, "c": 10.052, "alpha": 111.27, "beta": 97.34, "gamma": 95.85}, "sites": [["C", "2i", 0.0319, 0.236, 0.1898], ["C", "2i", 0.0337, 0.2431, 0.9132], ["C", "2i", 0.1186, 0.7092, 0.0157], ["C", "2i", 0.1159, 0.7117, 0.8763], ["C", "2i", 0.1822, 0.1902, 0.1182], ["C", "2i", 0.1846, 0.1944, 0.9814], ["C", "2i", 0.2137, 0.9148, 0.5393], ["C", "2i", 0.2747, 0.5999, 0.4871], ["C", "2i", 0.3136, 0.7671, 0.4552], ["C", "2i", 0.3486, 0.6639, 0.2038], ["H", "2i", 0.0329, 0.2293, 0.2952], ["H", "2i", 0.0354, 0.2449, 0.8066], ["H", "2i", 0.0624, 0.8678, 0.5189], ["H", "2i", 0.1232, 0.5543, 0.4671], ["H", "2i", 0.2353, 0.6777, 0.8233], ["H", "2i", 0.2682, 0.9551, 0.6548], ["H", "2i", 0.2377, 0.0316, 0.5106], ["H", "2i", 0.3036, 0.1581, 0.9284], ["H", "2i", 0.3306, 0.6314, 0.6011], ["H", "2i", 0.342, 0.4918, 0.422], ["H", "2i", 0.3598, 0.6, -0.0054], ["H", "2i", 0.4644, 0.8125, 0.4731], ["O", "2i", 0.2419, 0.7269, 0.3008], ["O", "2i", 0.3191, 0.1092, 0.2998], ["O", "2i", 0.482, 0.1211, 0.1363], ["N", "2i", 0.2781, 0.6556, 0.0697], ["N", "2i", 0.3378, 0.1367, 0.1889], ["S", "2i", 0.4439, 0.402, 0.7669]], "relaxed_in": "r²SCAN+rVV10", "starting_structure": "a measured one from the Crystallography Open Database"}, "values": {"mean_charges_e": {"C": 0.2, "H": 0.1, "O": -0.72, "N": -0.5, "S": 0.01}, "charges_of_unlike_sites_e": {"C1": 0.01, "C2": 0.02, "C3": 0.4, "C4": 0.0, "C5": 0.25, "C6": 0.01, "C7": -0.02, "C8": -0.02, "C9": 0.41, "C10": 0.92, "H1": 0.1, "H2": 0.11, "H3": 0.01, "H4": 0.0, "H5": 0.09, "H6": 0.04, "H7": 0.04, "H8": 0.12, "H9": 0.04, "H10": 0.04, "H11": 0.47, "H12": 0.08, "O1": -1.14, "O2": -0.51, "O3": -0.5, "N1": -1.32, "N2": 0.33}, "mean_basin_volumes_Å3": {"C": 9.5, "H": 6.1, "O": 15.2, "N": 10.2, "S": 30.4}}, "ground_state": {"method": "r²SCAN+rVV10", "program": "our DFT code", "energy_above_hull_meV_per_atom": 301, "magnetic_order": "none"}, "notes_on_the_results": {"notes": ["The remaining notes are on the crystal's structure and ground state.", "Its volume ends 5% smaller than in the measured structure from which it began. The calculation leaves out thermal and zero-point expansion."]}, "run_times": {"this_property": ["Our DFT code, r²SCAN+rVV10 single point with Bader charges (56 atoms, 96 k-points): 47 s on 16 vCPUs (Intel Xeon)."]}}